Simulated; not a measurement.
{"formula": "La2HfCo9", "space_group": "R-3m", "property": "relaxed structure and formation energy", "method": {"name": "r²SCAN", "program": "dft", "known_error": "On magnetic metals in our tests, it missed measured formation enthalpies by 0.08 eV per atom and volumes by 2% on average. Its competing phases and elements may have used any of our builds. Put on one zero, their energies agreed within 0.13 meV per atom in nine of ten, but about one magnetic run in fifty ended in another state."}, "notes": ["A learned potential took the relaxation's first steps, and DFT finished it. No distortion of lower symmetry was looked for, except any that an order of spins or orbitals brings, so the crystal may be unstable against one.", "The values with spin–orbit coupling rest on a further run, with no atom moved and the spins started along c. All the others leave it out.", "The hull is built from a list of measured and predicted phases of these elements, in the same method. Most of those were relaxed by a learned potential and then loosely by DFT, which in a few left the potential's cell as it was.", "In our tests the cohesive energies of 22 transition metals missed by 0.4 eV per atom on average, and a compound carries its elements' errors in proportion.", "The states at the Fermi level are averaged over about 0.1 eV.", "A label such as Co1 counts that element's sites, in the structure's order.", "The formation energy is relative to double hcp La, hcp Hf and ferromagnetic fcc Co (lower in r²SCAN than its usual form).", "Our list of phases has no other structure of this formula, so none was compared.", "r²SCAN puts the magnetic metals Cr, Fe and Co too low in energy beside many of their compounds, so one that has been made can seem unstable, most of all where that element is among its competing phases. In our tests, the formation energies of CoSb, Co₂P, Zr₂Co, HfCo₂, FeGe, FeSi and Cr₃Si lay about 0.1 to 0.2 eV per atom above measured ones, but those of Pt's alloys with Cr or Fe (CrPt₃, FePt, FePt₃ and Fe₃Pt) lay about as far below.", "r²SCAN can give a metal moments that are too large, or that the real one lacks, and can choose the wrong order."], "structure": {"cell": {"a": 4.834, "c": 26.263}, "sites": [["La", "6c", 0, 0, 0.1388], ["Hf", "3a", 0, 0, 0], ["Co", "3b", 0, 0, 0.5], ["Co", "6c", 0, 0, 0.329], ["Co", "18h", 0.1627, 0.8373, 0.4085]], "relaxed_in": "r²SCAN", "before_relaxation": {"source": "a calculated one from the Alexandria database", "space_group": "R-3m", "cell": {"a": 4.869, "c": 25.629}, "sites": [["La", "6c", 0, 0, 0.1385], ["Hf", "3a", 0, 0, 0], ["Co", "3b", 0, 0, 0.5], ["Co", "6c", 0, 0, 0.3328], ["Co", "18h", 0.1651, 0.8349, 0.409]]}}, "values": {"formation_energy_eV_per_atom": 0.04, "energy_above_hull_meV_per_atom": 149, "cohesive_energy_eV_per_atom": 4.69, "band_gap_eV": 0.0, "states_at_fermi_level_per_eV_per_atom": 0.93, "unenhanced_sommerfeld_coefficient_mJ_per_K2_per_mol_of_atoms": 2.18, "density_g_per_cm3": 9.25, "volume_Å3_per_atom": 14.77, "magnetic_order": "ferromagnetic", "kind_of_order_is_decided_in_this_method": true, "net_moment_μB_per_formula_unit": 11.53, "formation_energy_with_spin_orbit_eV_per_atom": 0.038, "band_gap_with_spin_orbit_eV": 0.0, "states_at_fermi_level_with_spin_orbit_per_eV_per_atom": 0.92, "dimensions_of_bonding": 3, "is_polar": false, "nearest_neighbours_Å": {"Co–Co": 2.35, "Hf–Co": 2.79, "La–Co": 2.89}, "neighbours": {"La": "12 Co (3 at 2.89, 6 at 2.94 and 3 at 3.44 Å), 3 La at 3.15 Å and 1 Hf at 3.65 Å", "Hf": "18 Co (6 at 2.79 and 12 at 3.12 Å) and 2 La at 3.65 Å", "Co1": "6 Co at 2.76 Å and 6 La at 2.89 Å [distorted icosahedron]", "Co2": "9 Co (3 at 2.35, 3 at 2.49 and 3 at 2.80 Å) and 3 Hf at 2.79 Å", "Co3": "7 Co at 2.35 to 2.76 Å, 3 La (2 at 2.94 and 1 at 3.44 Å) and 2 Hf at 3.12 Å"}, "lowest_mixture_of_other_formulas": [{"formula": "LaCo3", "space_group": "R-3m", "share_of_atoms": 0.528, "formation_energy_eV_per_atom": -0.036, "structure_is_from": "Alexandria"}, {"formula": "Hf6Co23", "space_group": "Fm-3m", "share_of_atoms": 0.403, "formation_energy_eV_per_atom": -0.211, "structure_is_from": "the Materials Project"}, {"formula": "LaCo", "space_group": "P6_3/mmc", "share_of_atoms": 0.069, "formation_energy_eV_per_atom": -0.07, "structure_is_from": "our own calculations"}], "energy_above_that_mixture_meV_per_atom": 149}, "run_times": {"relaxation_and_ground_state": ["The learned potential PET-OMat, first guess at the structure, which DFT may not use (12 atoms): 7 s on 4 vCPUs (AMD EPYC).", "r²SCAN single point, 2 runs (12 atoms, spin-polarised): 35 s (64 k-points) and 84 s (242 k-points, light settings) on 4 vCPUs (Intel Xeon).", "r²SCAN relaxation, 5 runs (spin-polarised): from 38 s (12 atoms, 256 k-points, 9 steps) to 61 s (12 atoms, 256 k-points, 7 steps) on 16 vCPUs, summing to 3.6 min.", "r²SCAN single point, 9 runs (12 atoms, light settings): from 13 s (242 k-points) to 1.9 min (242 k-points, spin-polarised) on 4 vCPUs (Intel Xeon), summing to 6.4 min.", "r²SCAN single point, 12 runs (spin-polarised): from 15 s (24 atoms, 121 k-points, light settings) to 65 s (24 atoms, 128 k-points, light settings) on 16 vCPUs (Intel Xeon), summing to 5.4 min.", "r²SCAN single point with band energies (12 atoms, 500 k-points, bands at 150 k-points, spin-polarised): 31 s on 16 vCPUs (Intel Xeon).", "r²SCAN single point with density of states (12 atoms, 108 k-points, 864-point k-mesh for the density of states, spin-polarised): 15 s on 16 vCPUs (Intel Xeon).", "r²SCAN+SOC single point with density of states (12 atoms, 108 k-points, 864-point k-mesh for the density of states): 33 s on 16 vCPUs (AMD EPYC).", "Together these used 3.3 vCPU-hours."]}}